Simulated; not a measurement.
{"formula": "SrPd6Sn4", "space_group": "P-6m2", "property": "optical response and colour of a metal", "method": {"name": "r²SCAN", "program": "dft", "known_error": "In our tests on 21 metals, its reflectance near 633 nm missed the measured one by 4 percentage points in the median, but by 19 to 28 in copper, TiN and AuAl₂, and in an earlier test by 38 in VN."}, "notes": ["The spectrum is that of independent particles, without local fields or spin–orbit coupling. The free electrons' damping isn't calculated, but taken as 0.1 eV. The transitions between bands are smeared by 0.1 eV, and their lifetimes, which would smooth peaks and dips, are left out.", "A reflectance is a flat surface's at normal incidence, and the colour is that of its mirror reflection in daylight. They and ε are means over polarisations. The film is free-standing and has that mean ε, and the sunlight is AM1.5G. The sphere is far smaller than the wavelength, and a value for a range is a mean over photon energy.", "The lowest plasmon is taken as the first energy at which ε₁ rises through zero with an ε₂ under 2, or under 5 if that zero is sharp. The strongest peak of energy loss can lie far higher. Over 8 eV ε₁ often grazes zero, so the plasmon can be many eV wide, and another zero could have counted. Its energy hasn't been tested against measurement."], "values": {"unscreened_plasma_energy_of_free_electrons_eV": 3.71, "least_unscreened_plasma_energy_over_polarisations_eV": 3.28, "polarisation_of_plasmon_and_onset": "along c", "lowest_plasmon_eV": 12.77, "interband_onset_eV": null, "reflectance_percent": {"450 nm": 50, "550 nm": 52, "633 nm": 52, "650 nm": 53}, "permittivity_at_633_nm": {"ε1": -2.6, "ε2": 14}, "interband_ε2": {"0.5 eV": 82, "0.75 eV": 57, "1 eV": 48, "1.25 eV": 29, "1.5 eV": 14, "2 eV": 14, "3 eV": 10, "5 eV": 6.6}, "plasmonic_quality_−ε1/ε2_at_633_nm": 0.19, "colour_CIELAB": {"L*": 77, "a*": 0, "b*": 1, "C*": 1}, "sunlight_absorbed_by_an_opaque_piece_percent": 38, "daylight_through_a_10_nm_film_percent": 30, "width_of_hyperbolic_range_eV": 0.0, "absorption_of_a_small_sphere_in_water_um2_per_um3": {"400 to 700 nm": 21, "700 to 1350 nm": 5.9}, "mean_interband_ε2_from_800_to_2500_nm": 44}, "structure": {"cell": {"a": 7.644, "c": 4.268}, "sites": [["Sr", "1a", 0, 0, 0], ["Pd", "3j", 0.5375, 0.4625, 0], ["Pd", "3k", 0.2053, 0.7947, 0.5], ["Sn", "1c", "1/3", "2/3", 0], ["Sn", "3k", 0.8054, 0.1946, 0.5]], "relaxed_in": "r²SCAN", "starting_structure": "a calculated one from the Alexandria database"}, "ground_state": {"method": "r²SCAN", "program": "dft", "energy_above_hull_meV_per_atom": 8, "magnetic_order": "none"}, "notes_on_the_results": {"notes": ["The free electrons' plasma energy is 3.71 eV (3.3 across c and 4.4 along c). The plasmon is given for light polarised along c, where the crystal conducts best. That polarisation's ε₁ first rises through zero at 2.28 eV, but with an ε₂ of 8.4 that is too damped to count as a plasmon. The lowest zero that is sharp, or has little loss, is the plasmon at 12.77 eV.", "For light polarised along c, the ε₂ of the transitions between bands is already over 1 at 0.3 eV, the lowest energy that is looked at, so no onset is given. A clear window, in which it stays under 1 just above the plasmon, is looked for only where the plasmon lies under 5 eV.", "At 633 nm, depending on the polarisation, it reflects 52% across c and 54% along c, a contrast of 2 points.", "The absorption of a small sphere of it in water has no strong, clear peak between 0.5 and 5 eV, but rises to 67 μm² per μm³ by 5 eV. The sphere's plasmon needs ε₁ near −3.5 and a small ε₂.", "From 3.71 eV to 4.34 eV, ε₁ is negative for one polarisation and positive for another, and that is the widest of several such stretches. But to count as hyperbolic it has to be larger in size than ε₂ in both, and no such range is 0.05 eV wide. Within that stretch it comes nearest at 3.82 eV, where ε is −0.87 + 6.7i across c and 1.0 + 7.3i along c."]}, "run_times": {"this_property": ["r²SCAN single point with independent-particle optics (11 atoms, 360 k-points, 189 bands, k·p interpolation between the k-points): 2.4 min on 4 vCPUs (AMD EPYC)."]}}